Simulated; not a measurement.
{"formula": "HgTiCl3", "space_group": "P-1", "property": "effective masses", "method": {"name": "r²SCAN+U+rVV10 without spin–orbit coupling or phonons, as the bare bands' conductivity masses, averaged over each edge's carriers at 300 K", "program": "The DFT code and BoltzTraP2 26.3.1"}, "notes": ["A carrier's mass is the harmonic mean over directions.", "The distance to the next band is the least at one k-point, among the states within 0.1 eV of the edge.", "The moments are held in their order, which a real crystal may have lost at 300 K. Another order, even of nearly the same energy, can halve or double a heavy mass.", "Values are capped at 50 mₑ. A heavier mass is only rough, and the interpolation's noise can make it far too light.", "These masses can depend strongly on the U, and with the same U two codes differed by a quarter in one of our tests. Real carriers in such a crystal may hop as small polarons, which are left out.", "The remaining notes are on the crystal's structure and ground state.", "In our tests on five chlorides and bromides, the gap in r²SCAN with a U was up to 1.5 eV too narrow.", "r²SCAN+U+rVV10 can choose the wrong magnetic order, or give one to a crystal that really has none.", "A U can give moments to a compound with one d electron that really has none, as it does the metal SrVO₃, and VO₂, whose ions really pair.", "With a U, an order of the d orbitals can distort a crystal far more than it really does."], "caution": "Some of these results are doubtful; see the notes after them.", "values": {"electron_mass_mₑ": 12, "electron_masses_by_direction_mₑ": {"at 9° from a": 5.6, "at 11° from the normal to the ab plane": 23, "at 18° from the normal to the ac plane": 40}, "electron_mass_within_layers_mₑ": 10, "electron_density_of_states_mass_mₑ": 11, "effective_density_of_conduction_states_at_300_K_per_cm3": 8.9e+20, "distance_to_the_next_conduction_band_of_its_spin_eV": 0.0, "hole_mass_mₑ": 0.6, "hole_masses_by_direction_mₑ": {"at 14° from the normal to the ac plane": 0.38, "at 7° from a": 0.42, "normal to the ab plane": "over 50"}, "hole_mass_within_layers_mₑ": 0.4, "hole_density_of_states_mass_mₑ": 1.2, "effective_density_of_valence_states_at_300_K_per_cm3": 3.5e+19, "distance_to_the_next_valence_band_of_its_spin_eV": 1.16}, "structure": {"cell": {"a": 6.058, "b": 6.167, "c": 9.422, "alpha": 71.97, "beta": 73.83, "gamma": 60.7}, "sites": [["Hg", "2i", 0.164, 0.1674, 0.009], ["Ti", "2i", 0.3395, 0.3208, 0.5005], ["Cl", "2i", 0.047, 0.4053, 0.3441], ["Cl", "2i", 0.3069, 0.9426, 0.6616], ["Cl", "2i", 0.3993, 0.7015, 0.3428]], "relaxed_in": "r²SCAN+U+rVV10 (U = 1.4 eV on Ti)", "starting_structure": "a calculated one from the Alexandria database"}, "ground_state": {"method": "r²SCAN+U+rVV10", "program": "dft", "energy_above_hull_meV_per_atom": 85, "magnetic_order": "antiferromagnetic"}, "notes_on_the_results": {"notes": ["Holes: 0.38 mₑ at 14° from the normal to the ac plane, 0.42 at 7° from a and 55 normal to the ab plane, with a harmonic mean of 0.60. Within the layers the mass runs from 0.38 mₑ at 14° from the normal to the ac plane to 0.42 at 7° from a, with a harmonic mean of 0.40. Their density-of-states mass, with all bands and valleys, is 1.24 mₑ. At the edge's own wavevector, the next band of its spin lies 1.37 eV lower. Among the states within 0.1 eV of the edge, that vertical distance falls to about 1.16 eV.", "The gap of these bands, 0.19 eV, is well under HSE06's, 0.53, but HSE06 can overstate the gaps of such compounds, so either may be the nearer.", "The real crystal may be a metal, without these band edges.", "The magnetic cell is twice as large as the crystal's primitive cell. That folds the bands, so the next band can be the same one, brought from another wavevector.", "The remaining notes are on the crystal's structure and ground state.", "The crystal's relaxation began in space group R-3 with 10 atoms in the primitive cell, and didn't keep that symmetry."], "on_the_method": {"known_error": "We have no test on magnets or on bands as narrow as its electrons', whose masses depend strongly on the functional and the U, and whose real carriers often hop as small polarons."}}, "run_times": {"this_property": ["r²SCAN+U+rVV10 single point with band energies, 7 runs (20 atoms, 72 k-points, spin-polarised): from 35 s (bands at 102 k-points) to 2.2 min (bands at 320 k-points) on 16 vCPUs, summing to 9.1 min.", "BoltzTraP2, band interpolation and Boltzmann transport (20 atoms, 10 bands, 678 irreducible k-points): 29 s on 4 vCPUs (AMD EPYC).", "Together these used 2.4 vCPU-hours."]}}